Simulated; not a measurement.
{"formula": "NbBr4", "space_group": "C2/m", "property": "surface energy and band edges", "of": {"face": "(1 0 0)", "termination": "Br, with Br at 0.27 Å and 2 Br at 1.73 Å beneath it as cut"}, "method": {"name": "r²SCAN+rVV10 on a slab, with HSE06 for the band edges that are marked so", "program": "dft", "known_error": "In our tests on ten faces, ionisation energies were on average 0.4 eV off in HSE06 and 0.8 in r²SCAN, and up to 1.1 and 1.7 too low (MgO), and seven faces' affinities 0.3 and 0.4 eV off on average, and up to 0.9 and 1.2; the surface energy is untested."}, "notes": ["Layers, chains or molecules can stay where the learned potential left them, with forces under the limit, so the outer atoms' moves are unsure.", "The cut breaks no bond between nearest neighbours.", "The slab is bare and stoichiometric. A learned potential (PET-OMat) chose its cut and starting positions, from which r²SCAN+rVV10 relaxed it, with its middle held. A reconstruction may have been missed."], "caution": "The crystal's structure or ground state is in some doubt; see the notes after the results.", "values": {"surface_energy_J_per_m2": 0.14, "ionisation_energy_eV": 6.27, "electron_affinity_eV": 5.22, "ionisation_energy_hse06_eV": 6.72, "electron_affinity_hse06_eV": 4.96, "gap_at_face_eV": 1.05, "tensile_surface_stress_averaged_over_directions_N_per_m": 0.0, "outer_atoms_move_out_from_slab_middle_A": {"Br": 0.03}}, "structure": {"cell": {"a": 12.381, "b": 7.158, "c": 8.668, "beta": 131.66}, "sites": [["Nb", "4g", 0, 0.2161, 0], ["Br", "4i", 0.2196, 0, 0.1794], ["Br", "4i", 0.3091, 0, 0.8431], ["Br", "8j", 0.0329, 0.2449, 0.3129]], "relaxed_in": "r²SCAN+rVV10", "starting_structure": "a measured one from the Crystallography Open Database", "slab": {"atoms": 50, "thickness_A": 23.1, "surface_cell": {"a": 7.16, "b": 8.67, "gamma": 90.0}}}, "ground_state": {"method": "r²SCAN+rVV10", "program": "dft", "energy_above_hull_meV_per_atom": 0, "magnetic_order": "none"}, "notes_on_the_results": {"notes": ["The remaining notes are on the crystal's structure and ground state.", "At its size, the gap in r²SCAN+rVV10 is typically 20 to 40% too narrow, by our tests, and can be under half the real one."]}, "run_times": {"this_property": ["The learned potential PET-OMat, first guess at the structure, which DFT may not use (10 atoms): 12 s on 4 vCPUs (AMD EPYC).", "The learned potential PET-OMat, screening and relaxations of candidate slabs, 3 runs (at most 128 atoms): from 42 s (1 face) to 7.1 min (14 faces) on 16 vCPUs, summing to 8.7 min.", "r²SCAN+rVV10 relaxation in a fixed cell, 6 runs (cell with vacuum): from 12 s (20 atoms, 9 k-points, 4 steps) to 30 s (50 atoms, 6 k-points, 2 steps) on 16 vCPUs (AMD EPYC), summing to 99 s.", "r²SCAN+rVV10 single point, 7 runs: from 9 s (10 atoms, 36 k-points) to 40 s (30 atoms, 4 k-points, cell with vacuum) on 4 vCPUs (AMD EPYC), summing to 2.2 min.", "r²SCAN+rVV10 single point, 5 runs (9 k-points, cell with vacuum): from 11 s (30 atoms) to 18 s (50 atoms) on 16 vCPUs (AMD EPYC), summing to 62 s.", "r²SCAN+rVV10 single point with band energies, 3 runs (9 k-points, cell with vacuum): from 17 s (30 atoms, bands at 13 k-points) to 32 s (50 atoms, bands at 16 k-points) on 16 vCPUs (AMD EPYC), summing to 73 s.", "r²SCAN+rVV10 single point with band energies, 2 runs (10 atoms, bands at 1 k-point): 8 s (3×3×3 k-mesh) and 10 s (63 k-points) on 4 vCPUs (AMD EPYC).", "HSE06 single point with band energies (10 atoms, 63 k-points, bands at 2 k-points): 26 s on 16 vCPUs (AMD EPYC).", "HSE06 single point, 3 runs (4 k-points, cell with vacuum): from 18 s (20 atoms) to 34 s (30 atoms) on 16 vCPUs (AMD EPYC), summing to 80 s.", "Together these used 4.0 vCPU-hours.", "These runs were for 3 cuts of its faces together."]}}